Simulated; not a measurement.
{"formula": "Zr2Pd9In", "space_group": "I4mm", "property": "electric field gradients and quadrupole couplings", "method": {"name": "r²SCAN", "program": "dft", "known_error": "In our tests on 74 crystals, 83 quadrupole couplings of various elements lay typically 10% from the measured ones, and within 25% four times in five, though small ones can be far off."}, "notes": ["Spin–orbit coupling is left out, which can move the gradients at and beside In. In our tests it moved some heavy elements' by next to nothing, and Bi's in Bi₂Se₃ by over half."], "caution": "Some of these results are doubtful; see the notes after them.", "values": {"sites": null}, "structure": {"cell": {"a": 4.015, "c": 23.887}, "sites": [["Zr", "2a", 0, 0, 0], ["Zr", "2a", 0, 0, 0.1698], ["Pd", "2a", 0, 0, 0.3377], ["Pd", "2a", 0, 0, 0.5026], ["Pd", "2a", 0, 0, 0.6679], ["Pd", "4b", 0, 0.5, 0.0853], ["Pd", "4b", 0, 0.5, 0.2501], ["Pd", "4b", 0, 0.5, 0.4203], ["In", "2a", 0, 0, 0.8329]], "relaxed_in": "r²SCAN", "starting_structure": "a calculated one, made by putting other elements into a structure from the Materials Project or the Crystallography Open Database and relaxing it with the learned potential PET-OMat"}, "ground_state": {"method": "r²SCAN", "program": "dft", "energy_above_hull_meV_per_atom": 39, "magnetic_order": "none"}, "notes_on_the_results": {"notes": ["The gradients are for atoms at rest. Vzz is the tensor's principal value of largest size, in 10²¹ V/m², and η its asymmetry. C_Q is the size of eQVzz/h, for ¹¹⁵In, which has spin 9/2 and Q = +772 mb (Stone, IAEA, INDC(NDS)-0833, 2021). A site's number counts its element's sites in the structure's order. None is given as a value, since a gradient at In didn't settle.", "The gradient at In didn't settle, since its Vzz of about −0.22 changes by 0.16 on a coarser mesh of k-points.", "Vzz at other sites: Zr1 +0.07, Zr2 −0.41, Pd1 −6.25, Pd2 −9.93, Pd3 −10.4, Pd4 −9.17, Pd5 −5.67, Pd6 −9.31.", "At another element's site that isn't called unsure, a coarser mesh of k-points may change the gradient by up to a quarter, or by 0.04 × 10²¹ V/m² where it is small.", "The remaining notes are on the crystal's structure and ground state.", "The crystal lies 39 meV per atom above another structure of this formula, one from Alexandria in space group P4/mmm."]}, "run_times": {"this_property": ["r²SCAN single point with electric field gradients (12 atoms, 1,024 k-points): 17 s on 16 vCPUs (AMD EPYC).", "r²SCAN single point with electric field gradients (12 atoms, 576 k-points): 92 s on 4 vCPUs (Intel Xeon).", "Together these used 11 vCPU-minutes."]}}